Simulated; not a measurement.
{"film": "amorphous Ga–Zn oxide (Ga:Zn = 1:1)", "defect": "one added H", "method": "Plane-wave PAW DFT in VASP 6.6.1, with the potentials In_d, Ga_d_GW, Zn, O and H, at 450 eV, in a periodic amorphous cell of about 72 metal atoms, made self-consistent at the one k-point (¼, ¼, ¼). Each run begins with a rough one in PBEsol, which in a charged cell gives a BRMIX warning, as it starts from neutral atoms. Every run is a single point at a structure that r²SCAN relaxed in our DFT code, in a cell that a learned potential had quenched. A defect's structure is a minimum from a search about one site. It needn't be the lowest there, nor its charge the stable one. The cell has one defect for about 100 O, and a uniform background cancels any charge. Its O are matched to the perfect film's by the least movement, which also names any vacant site, and a distance from the defect is from the nearest of that site and its H. r²SCAN and LAK are meta-GGAs, and HSE06 is a screened hybrid. A shift is a core electron's binding energy, as XPS sees it, less its element's mean in the perfect cell. An initial-state shift has no hole, and is that of the depth of r²SCAN's 1s level, for the metals too. A shift with the hole comes from the cost in total energy of taking an electron from one atom's O 1s, In 3d, Ga 2p or Zn 2p shell and out of the cell, while the valence electrons relax, without spin, and the atoms and the other core electrons are held. That cost less the 1s level's depth is set against its mean over eight O, or two atoms of that metal, drawn at random from the perfect cell, and the difference is added to the initial-state shift. A defect's cell is aligned with the perfect one on the levels of the half of the atoms that lie furthest from the defect. The atoms described are any hydroxyl's O, the nearest metal to any H on metal and, where electrons are trapped, the nearby metal or pair of metals whose spheres gain most s electrons in r²SCAN. Beside an H, those must also match the metals that hold the electrons in our DFT code. If that leaves no O or no metal, the most changed one is added, which is that within 4 Å whose 1s level the defect moves most, up or down. In, Ga and Zn count as bonded to O within 2.65, 2.35 and 2.5 Å, and to H within 2.45, 2.2 and 2.25, and H to O within 1.3.", "film's_making": "The film is modelled by 8 cubic, periodic and stoichiometric cells of 162 atoms, with no surface and no hydrogen of their own. A learned potential cooled each from a melt, at 10 K/ps from 1,900 to 700 K, at no pressure. r²SCAN relaxed the cells to zero pressure, though a cube keeps a shear stress of about 1 GPa, and aged them: it put a vacancy (neutral, and +2) or a proton at each O, or a hydride beside each metal atom, relaxed, undid that and relaxed again, and kept any form that was over 0.04 eV lower with no O–O or metal–metal bond. A wider search can still find lower ones. A sputtered or ALD film isn't made so, and its structure may differ.", "known_errors": "An initial-state shift can have the wrong sign beside a defect: in our first 450 or so defects, r²SCAN's hole added 0.4 to 1.0 eV at a hydroxyl, and took 0.3 to 1.0 eV from a metal with trapped electrons, 0.2 ± 0.1 from a hydride's metal and 0.1 ± 0.2 from an O beside a vacancy. Beside a charged defect that was alone, with no free carriers, the shifts would be roughly 0.2 eV higher for each positive charge and lower for each negative one, which can be 100% of them, and that isn't added. The few drawn atoms leave the zero of the shifts with a hole unsure by about 0.04 eV, or 8% of a shift of 0.5 eV. In five defects' cells, a cutoff of 600 eV or four k-points moved r²SCAN's shifts by at most 0.01 eV, or 2% of their mean size. Between gases, such shifts were within about 5% of those of PySCF with all electrons, though each metal had only two or three gases. No larger cell was tried, and no second code has repeated a film.", "lab_check": "Against hydroxyls' measured O 1s shifts in eight crystalline hydroxides and oxyhydroxides, r²SCAN's were 14% (0.16 eV) off on average, mostly too small, which passes our bar of 25%. LAK's and HSE06's were 12% off. In amorphous InGaZnO₄, ZnGa₂O₄ and ZnAl₂O₄, seven separations of O 1s from a metal's line, less the same in that metal's own oxide, were 92% (0.23 eV) off in r²SCAN, which misses that bar, though the sources themselves scatter by 0.1 to 0.3 eV. The shifts of metal–metal bonds in GaSe and InSe had the right sign and were 33% too small, but are too few for a test. No shift at a vacancy or a hydride was checked.", "series": "XPS shifts: added H atoms in amorphous Ga–Zn oxide (Ga:Zn = 1:1)", "cell": {"name": "cell 5, site 148", "atoms_with_no_defect": "Ga36 Zn36 O90", "side_Å": 12.7, "film's_density_g/cm³": 5.17}, "charge": "−1", "hydrogen_is": "a hydroxyl", "atoms_within_4_Å_of_the_defect_or_described_below,_by_their_numbers_in_this_cell,_xyz_in_Å": "H 162: 0.00 0.00 0.00; O 133: 0.41 -0.58 -0.72; O 108: -0.41 0.98 1.20; Zn 67: 2.36 -0.41 -0.31; Zn 48: -0.10 -2.43 -0.07; Zn 60: -0.38 0.35 -2.43; Zn 53: 1.33 0.93 1.97; Ga 17: -0.90 2.51 0.05; O 121: -1.17 1.93 -1.67; O 78: 2.48 -0.69 1.55; O 151: -2.94 -0.41 -0.85; O 148: 0.08 -2.53 1.95; Zn 36: -2.00 1.14 2.28; O 110: 2.01 2.48 0.83; Ga 1: -3.03 -1.51 0.55; O 139: -2.47 -0.83 2.38; O 161: -2.01 -2.93 0.03; O 75: -2.78 2.22 0.73; O 159: -1.41 -1.06 -3.23; O 105: 1.02 -3.43 -1.26; O 145: 3.49 0.85 -1.24; Ga 4: -1.05 -1.80 3.19; O 76: 0.89 0.94 -3.78; Zn 68: 0.72 4.06 0.70", "about_this_form": ["Its H is bonded as at charge +1, and metals nearby trap the two further electrons. Except in Ga-rich films with no In, such forms nearly always lie over their site's form at +1 in HSE06, even with the Fermi level at the conduction edge.", "The film doesn't go back once this defect is undone, so its changes include a lasting rearrangement."], "atoms": [{"line": "O 1s of atom 133", "is": "a hydroxyl's O", "neighbours_(and_how_many_O_each_metal_has)": "Zn at 1.99 Å (4 O), Zn at 2.03 Å (4 O), Zn at 2.10 Å (4 O); H at 1.007 Å", "from_the_defect_Å": 1.01, "in_the_perfect_film": "Ga at 1.84 Å (4 O), Zn at 1.90 Å (4 O), Zn at 1.96 Å (4 O)", "moved_from_there_Å": 0.16, "initial-state_shift_in_r²SCAN_eV": 0.51, "of_which_the_change_from_the_perfect_film_eV": 1.01, "shift_with_the_hole_eV": {"r²SCAN": 0.86, "LAK": 0.94, "HSE06": 0.85}}, {"line": "Ga 2p of atom 17", "is": "a metal with a share of the trapped electrons", "neighbours": "O at 1.84, 1.97 and 2.02 Å; nearest metal Zn at 2.33 Å", "from_the_defect_Å": 2.67, "in_the_perfect_film": "O at 1.83, 1.84, 1.87 and 1.96 Å; nearest metal Zn at 3.10 Å", "moved_from_there_Å": 2.0, "s_electrons_gained_in_r²SCAN": 0.17, "initial-state_shift_in_r²SCAN_eV": -0.32, "of_which_the_change_from_the_perfect_film_eV": -0.14, "shift_with_the_hole_eV": {"r²SCAN": -0.82, "LAK": -0.82, "HSE06": -0.89}}, {"line": "Zn 2p of atom 68", "is": "a metal with a share of the trapped electrons", "neighbours": "O at 1.92, 2.05 and 2.29 Å; nearest metal Ga at 2.33 Å", "from_the_defect_Å": 4.18, "in_the_perfect_film": "O at 1.93, 1.94, 2.05 and 2.09 Å; nearest metal Zn at 2.88 Å", "moved_from_there_Å": 0.73, "s_electrons_gained_in_r²SCAN": 0.1, "initial-state_shift_in_r²SCAN_eV": 0.49, "of_which_the_change_from_the_perfect_film_eV": 0.37, "shift_with_the_hole_eV": {"r²SCAN": -0.09, "LAK": -0.13, "HSE06": -0.19}}], "other_atoms_within_4_Å": {"columns": "the atom (and its neighbours), its distance from the defect in Å, its initial-state shift in r²SCAN, and the change in that from the perfect film, in eV", "rows": ["O 108 (GaZn2) 1.60 -0.32 -0.03", "Zn 67 (4 O) 2.41 -0.20 -0.01", "Zn 48 (4 O) 2.44 0.04 0.18", "Zn 60 (4 O) 2.49 -0.79 -0.29", "Zn 53 (4 O, was 3 O) 2.55 -0.04 -0.73", "O 121 (GaZn2) 2.81 -0.64 -0.34", "O 78 (GaZn2, was Ga2Zn) 3.01 -0.74 -0.42", "O 151 (GaZn2, was Ga2Zn2) 3.09 -0.71 -1.14", "O 148 (Ga2Zn) 3.19 0.30 0.07", "Zn 36 (4 O) 3.24 0.33 0.20", "O 110 (GaZn3, was GaZn2) 3.30 -0.47 -0.23", "Ga 1 (4 O) 3.43 0.21 -0.15", "O 139 (Ga3Zn) 3.53 1.22 -0.03", "O 161 (Ga2Zn) 3.56 0.20 0.00", "O 75 (Ga2Zn2, was GaZn2) 3.63 0.58 0.65", "O 159 (GaZn2) 3.68 -0.76 -0.17", "O 105 (GaZn2) 3.79 -0.28 0.06", "O 145 (Ga2Zn) 3.80 0.22 0.13", "Ga 4 (4 O) 3.81 0.40 0.02", "O 76 (GaZn2) 4.00 -0.76 -0.02"]}, "initial-state_shifts_in_r²SCAN_of_the_cell's_89_O_other_than_a_hydroxyl's": {"mean_change_from_the_perfect_film_of_the_13_within_4_Å_eV": -0.11, "greatest_eV": {"here": 1.22, "at_the_same_sites_in_the_perfect_film": 1.25}, "number_over_+0.8_eV": {"here": 1, "at_the_same_sites_in_the_perfect_film": 1}}, "rough_addition_to_the_shifts_beside_the_defect_if_it_were_alone,_with_no_background_or_free_carriers,_as_a_point_charge_in_the_film's_calculated_static_permittivity_eV": -0.25, "mean_seconds_for_one_hole_on_16_vCPUs,_with_the_last_two_starting_from_r²SCAN's_orbitals": {"the start in PBEsol": 243, "r²SCAN": 313, "LAK": 323, "HSE06": 2630}, "run_times": ["r²SCAN ground state, with core levels and field gradients, in VASP, 2 runs (162 to 163 atoms): 414 to 818 s each on 16 vCPUs (AMD EPYC).", "single points with a core hole in r²SCAN, then LAK, then HSE06, in VASP, 3 runs (163 atoms): 2,920 to 4,293 s each on 16 vCPUs (AMD EPYC).", "LAK ground state, with core levels and field gradients, in VASP (163 atoms): 487 s on 16 vCPUs (Intel Xeon).", "HSE06 ground state, with core levels and field gradients, in VASP (163 atoms): 3,169 s on 16 vCPUs (AMD EPYC)."]}